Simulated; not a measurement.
{"formula": "TiSb3(PO4)6", "space_group": "R3", "property": "altermagnetism and spin splitting", "method": {"name": "r²SCAN+U (U = 1.4 eV on Ti)", "program": "dft", "known_error": "Its classing of a given order agreed with a second analysis for all 137 antiferromagnets in our tests, so it is as sure as the calculated order and structure."}, "notes": ["These values belong to the calculated collinear order, which may well not be the real one, and another order would have others.", "The values leave out spin–orbit coupling.", "The remaining notes are on the crystal's structure and ground state.", "r²SCAN+U can choose the wrong magnetic order, or give one to a crystal that really has none."], "caution": "The crystal's structure or ground state is in some doubt; see the notes after the results.", "structure": {"cell": {"a": 8.339, "c": 22.814}, "sites": [["Ti", "3a", 0, 0, -0.0005], ["Sb", "3a", 0, 0, 0.2038], ["Sb", "3a", 0, 0, 0.5068], ["Sb", "3a", 0, 0, 0.7146], ["P", "9b", 0.0007, 0.7108, 0.6053], ["P", "9b", 0.0073, 0.2917, 0.1067], ["O", "9b", 0.0193, 0.8258, 0.9489], ["O", "9b", 0.0161, 0.2001, 0.0503], ["O", "9b", 0.0731, 0.8562, 0.2526], ["O", "9b", 0.0838, 0.8622, 0.5567], ["O", "9b", 0.1531, 0.7054, 0.3282], ["O", "9b", 0.1598, 0.4484, 0.4363], ["O", "9b", 0.1887, 0.4448, 0.8229], ["O", "9b", 0.2067, 0.4445, 0.1238]], "relaxed_in": "r²SCAN+U (U = 1.4 eV on Ti)", "starting_structure": "a calculated one from the Alexandria database"}, "values": {"is_altermagnet": false, "largest_spin_moment_within_a_sphere_μB": 0.19}, "ground_state": {"method": "r²SCAN+U", "program": "dft", "energy_above_hull_meV_per_atom": 20, "magnetic_order": "antiferromagnetic", "kind_of_order_is_decided_in_this_method": false}, "notes_on_the_results": {"notes": ["In the calculated order, spins are opposed in 2/3 of the Sb3–Sb3 pairs at 8.34 Å and in 2/3 at 9.00 Å. An element's sites are numbered as they come in the structure. The real crystal's pattern can be another.", "It isn't an altermagnet, since a translation takes one spin's atoms to the other's, which makes the two spins' bands the same at every k-point. None of the orders that were searched is one.", "The remaining notes are on the crystal's structure and ground state.", "Started from a learned potential's guess instead, DFT relaxes the crystal into another form, with space group R3 and 13.22 Å³ per atom, which is 4 meV per atom lower.", "Where a spin is spread over several atoms, as here, the gap in r²SCAN+U was mostly from a tenth to nearly all of HSE06's in our tests."]}}